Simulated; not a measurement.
{"formula": "Mg6Ga10Al", "space_group": "P-31m", "property": "Bader charges", "method": {"name": "r²SCAN, with Bader's analysis of the density", "program": "our DFT code", "known_error": "In our tests on over 100 crystals, our DFT code's and VASP's mean charges of an element differed by 0.01 e in the median, and by about 0.3 e at most, in perchlorates, where our DFT code's match a calculation with all the electrons."}, "notes": ["Sites are numbered by element in the order of the structure's list, and are given only where an element's atoms differ by 0.05 e or more.", "A Bader charge is not an oxidation state: in a salt it's usually smaller, and in an alloy it also counts how the atoms share the space.", "Our own script averages the atoms' charges, and gives any maximum of the density on a bond between two like atoms of a non-metal or metalloid to those atoms.", "Electrons between the atoms, as in an electride, count as an atom's unless the density has a maximum there."], "values": {"mean_charges_e": {"Mg": 1.54, "Ga": -0.94, "Al": 0.2}, "charges_of_unlike_sites_e": {"Ga1": -1.58, "Ga2": -0.32, "Ga3": -0.94}, "mean_basin_volumes_Å3": {"Mg": 6.5, "Ga": 26.1, "Al": 19.5}}, "structure": {"cell": {"a": 8.166, "c": 5.533}, "sites": [["Mg", "6k", 0.3625, 0, 0.1767], ["Ga", "2c", "1/3", "2/3", 0], ["Ga", "2d", "1/3", "2/3", 0.5], ["Ga", "6k", 0.2708, 0, 0.6632], ["Al", "1a", 0, 0, 0]], "relaxed_in": "r²SCAN", "starting_structure": "a calculated one from the Alexandria database"}, "ground_state": {"method": "r²SCAN", "program": "our DFT code", "energy_above_hull_meV_per_atom": 146, "magnetic_order": "none"}, "run_times": {"this_property": ["Our DFT code, r²SCAN single point with Bader charges (17 atoms, 324 k-points): 14 s on 16 vCPUs (Intel Xeon)."]}}